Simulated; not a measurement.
{"formula": "SrPtIn2", "space_group": "Cmcm", "property": "optical response and colour of a metal", "method": {"name": "r²SCAN", "program": "dft", "known_error": "In our tests on 21 metals, its reflectance near 633 nm missed the measured one by 4 percentage points in the median, but by 19 to 28 in copper, TiN and AuAl₂, and in an earlier test by 38 in VN."}, "notes": ["The spectrum is that of independent particles, without local fields or spin–orbit coupling. The free electrons' damping isn't calculated, but taken as 0.1 eV. The transitions between bands are smeared by 0.1 eV, and their lifetimes, which would smooth peaks and dips, are left out.", "A reflectance is a flat surface's at normal incidence, and the colour is that of its mirror reflection in daylight. They and ε are means over polarisations. The film is free-standing and has that mean ε, and the sunlight is AM1.5G. The sphere is far smaller than the wavelength, and a value for a range is a mean over photon energy. The dip is the lowest clear local minimum from 390 to 750 nm, and its place is only rough.", "The lowest plasmon is taken as the first energy at which ε₁ rises through zero with an ε₂ under 2, or under 5 if that zero is sharp. The strongest peak of energy loss can lie far higher. Over 8 eV ε₁ often grazes zero, so the plasmon can be many eV wide, and another zero could have counted. Its energy hasn't been tested against measurement."], "structure": {"cell": {"a": 4.492, "b": 11.007, "c": 7.953}, "sites": [["Sr", "4c", 0, 0.0606, 0.25], ["Pt", "4c", 0, 0.7796, 0.25], ["In", "8f", 0, 0.3469, 0.0542]], "relaxed_in": "r²SCAN", "starting_structure": "a calculated one from the Materials Project"}, "values": {"unscreened_plasma_energy_of_free_electrons_eV": 4.29, "least_unscreened_plasma_energy_over_polarisations_eV": 3.42, "polarisation_of_plasmon_and_onset": "along c", "lowest_plasmon_eV": 11.24, "interband_onset_eV": null, "reflectance_percent": {"450 nm": 54, "550 nm": 48, "633 nm": 52, "650 nm": 53}, "permittivity_at_633_nm": {"ε1": -1.5, "ε2": 15}, "dip_in_reflectance": {"wavelength_nm": 550, "reflectance_percent": 48}, "interband_ε2": {"0.5 eV": 56, "0.75 eV": 31, "1 eV": 28, "1.25 eV": 19, "1.5 eV": 22, "2 eV": 14, "3 eV": 12, "5 eV": 4.2}, "plasmonic_quality_−ε1/ε2_at_633_nm": 0.1, "colour_CIELAB": {"L*": 76, "a*": 3, "b*": -4, "C*": 5}, "sunlight_absorbed_by_an_opaque_piece_percent": 42, "daylight_through_a_10_nm_film_percent": 29, "width_of_hyperbolic_range_eV": 0.0, "absorption_of_a_small_sphere_in_water_um2_per_um3": {"400 to 700 nm": 18, "700 to 1350 nm": 6.2}, "mean_interband_ε2_from_800_to_2500_nm": 28}, "ground_state": {"method": "r²SCAN", "program": "dft", "energy_above_hull_meV_per_atom": 0, "magnetic_order": "none"}, "notes_on_the_results": {"notes": ["The free electrons' plasma energy is 4.29 eV (4.3 along a, 3.4 along b and 5.0 along c). The plasmon is given for light polarised along c, where the crystal conducts best. That polarisation's ε₁ first rises through zero at 2.34 eV, but with an ε₂ of 13 that is too damped to count as a plasmon. The lowest zero that is sharp, or has little loss, is the plasmon at 11.24 eV.", "For light polarised along c, the ε₂ of the transitions between bands is already over 1 at 0.3 eV, the lowest energy that is looked at, so no onset is given. A clear window, in which it stays under 1 just above the plasmon, is looked for only where the plasmon lies under 5 eV.", "At 633 nm, by axis, ε is −3.7 + 15i along a, 3.1 + 17i along b and −3.8 + 13i along c. Depending on the polarisation, it reflects 55% along a, 48% along b and 53% along c, a contrast of 7 points.", "The absorption of a small sphere of it in water has no strong, clear peak between 0.5 and 5 eV, but rises to 102 μm² per μm³ by 5 eV. The sphere's plasmon needs ε₁ near −3.5 and a small ε₂.", "From 1.71 eV to 2.56 eV, ε₁ is negative for one polarisation and positive for another, and that is the widest of several such stretches. But to count as hyperbolic it has to be larger in size than ε₂ in both, and no such range is 0.05 eV wide. Within that stretch it comes nearest at 2.04 eV, where ε is −2.5 + 14i along a, 3.4 + 17i along b and −2.7 + 12i along c."]}, "run_times": {"this_property": ["r²SCAN single point with independent-particle optics (8 atoms, 288 k-points, 75 empty bands): 19 min on 4 vCPUs (AMD EPYC)."]}}